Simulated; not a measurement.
{"formula": "PdSnBi", "space_group": "F-43m", "property": "plasma frequency and Fermi velocity", "method": {"name": "r²SCAN+rVV10", "program": "The DFT code and BoltzTraP2 26.3.1", "known_error": "In our tests on 28 metals, its plasma frequencies missed the measured ones by 13% in the median and were mostly too high, most of all in the magnets Fe and FeSn, at 1.7 and 2.6 times the measured."}, "notes": ["BoltzTraP2 interpolated the bands from 256 irreducible k-points. The sums over the Fermi surface are at 300 K, without spin–orbit coupling. The plasma frequency is Drude's, unscreened. All electrons are taken to have one mean free path λ, which isn't calculated. Correlations that make electrons heavier are left out."], "structure": {"cell": {"a": 6.635}, "sites": [["Pd", "4a", 0, 0, 0], ["Sn", "4c", 0.25, 0.25, 0.25], ["Bi", "4d", 0.75, 0.75, 0.75]], "relaxed_in": "r²SCAN+rVV10", "starting_structure": "a calculated one from the Alexandria database"}, "values": {"plasma_frequency_eV": 6.85, "rms_fermi_velocity_1e5_m_per_s": 8.28, "resistivity_times_mean_free_path_1e-16_ohm_m2": 9.43}, "ground_state": {"method": "r²SCAN+rVV10", "program": "dft", "energy_above_hull_meV_per_atom": 125, "magnetic_order": "none"}, "notes_on_the_results": {"notes": ["On their own k-mesh, these sums have 0.64 states per eV and atom at the Fermi level."]}, "run_times": {"this_property": ["r²SCAN+rVV10 single point with band energies, 5 runs (3 atoms, 9×9×9 k-mesh): from 6 s (bands at 45 k-points) to 14 s (bands at 320 k-points) on 4 vCPUs (AMD EPYC), summing to 50 s.", "BoltzTraP2, band interpolation and Boltzmann transport, 3 runs (3 atoms, 3 bands): from 7 s (45 irreducible k-points) to 10 s (256 irreducible k-points) on 4 vCPUs (Intel Xeon), summing to 26 s.", "Together these used 5.1 vCPU-minutes."]}}